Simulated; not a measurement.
{"formula": "Rb2TiF6", "space_group": "P6_3mc", "property": "phonon spectrum", "method": {"name": "harmonic phonons by finite displacements in r²SCAN", "program": "The DFT code for the forces and phonopy 4.13 for the dynamical matrices, with our own scripts for the force constants, their interpolation and the sums", "known_error": "In our tests of r²SCAN on insulators without moments, the highest optical frequency at Γ, without any longitudinal shift, was typically 1.3% from the measured one (91 crystals) and the entropy at 298 K 1.2% (62), with nine in ten within about 6 and 4%, but one soft polar mode was 30% too low. Those tests had phonopy's usual interpolation, and not this one, which hasn't been tested against measurement. It's least sure for the softest sound waves, which it can make too stiff or too soft, and so for the displacements, above all in layers, chains or molecules."}, "notes": ["The force constants are from frozen waves at 4 distinct wavevectors, on a superlattice that is at least 11 Å across.", "The LO–TO splitting is from Born charges and ε∞ found by perturbation theory with r²SCAN.", "The optical frequencies at Γ are without the shift of the longitudinal modes.", "The sums over the modes are given whether or not the crystal survives to each temperature, and leave out anharmonicity and thermal expansion.", "An instability between the calculated wavevectors could be missed, as could a weak one to a uniform strain.", "The Debye temperature is that of a Debye spectrum with the same mean frequency, and can lie far from the usual one, which rests on the sound waves.", "The remaining notes are on the crystal's structure and ground state.", "The gap of a halide in r²SCAN is typically 25 to 35% too narrow, by our tests."], "values": {"has_imaginary_modes": false, "highest_frequency_cm-1": 655, "optical_frequencies_at_gamma_cm-1": [49, 49, 63, 63, 70, 74, 74, 78, 78, 80, 80, 82, 85, 85, 93, 98, 98, 102, 102, 105, 105, 156, 156, 163, 163, 167, 171, 263, 265, 277, 277, 281, 281, 290, 290, 292, 292, 294, 310, 467, 467, 474, 474, 559, 559, 560, 573, 573, 597, 597, 643], "highest_longitudinal_frequency_at_gamma_cm-1": 655, "frequencies_at_zone_boundary_cm-1": {"A": [30, 30, 30, 30, 52, 52, 73, 73, 73, 73, 76, 76, 76, 76, 83, 83, 83, 83, 103, 103, 103, 103, 122, 122, 159, 159, 159, 159, 169, 169, 267, 267, 279, 279, 279, 279, 291, 291, 291, 291, 307, 307, 471, 471, 471, 471, 566, 566, 566, 566, 597, 597, 646, 646], "M": [47, 48, 53, 56, 64, 64, 66, 67, 67, 74, 76, 78, 86, 88, 91, 92, 95, 96, 98, 98, 103, 104, 108, 114, 150, 160, 160, 164, 176, 179, 256, 257, 275, 278, 284, 289, 291, 292, 297, 299, 306, 307, 466, 475, 483, 489, 559, 560, 574, 577, 597, 598, 608, 643], "L": [49, 49, 50, 50, 65, 65, 67, 67, 68, 68, 77, 77, 87, 87, 93, 93, 97, 97, 102, 102, 104, 104, 106, 106, 155, 155, 162, 162, 178, 178, 257, 257, 276, 276, 285, 285, 291, 291, 300, 300, 306, 306, 470, 470, 489, 489, 558, 558, 568, 568, 597, 597, 631, 631]}, "dispersion_cm-1": {"(ζ, 0, 0)": {"ζ = 0": [0, 0, 0, 49, 49, 63, 63, 70, 74, 74, 78, 80, 80, 81, 82, 85, 86, 93, 98, 98, 102, 102, 105, 140, 156, 156, 163, 163, 167, 171, 263, 265, 277, 277, 281, 284, 290, 292, 292, 294, 301, 310, 467, 467, 474, 474, 559, 560, 573, 573, 597, 597, 643, 655], "ζ = 1/4*": [28, 29, 53, 54, 58, 65, 65, 71, 73, 74, 76, 77, 79, 80, 83, 87, 88, 94, 97, 98, 103, 105, 106, 131, 153, 158, 161, 164, 172, 175, 259, 260, 276, 279, 281, 288, 290, 292, 294, 299, 302, 308, 466, 474, 475, 481, 556, 559, 575, 590, 595, 597, 616, 650], "ζ = 1/2": [47, 48, 53, 56, 64, 64, 66, 67, 67, 74, 76, 78, 86, 88, 91, 92, 95, 96, 98, 98, 103, 104, 108, 114, 150, 160, 160, 164, 176, 179, 256, 257, 275, 278, 284, 289, 291, 292, 297, 299, 306, 307, 466, 475, 483, 489, 559, 560, 574, 577, 597, 598, 608, 643]}, "(ζ, ζ, 0)": {"ζ = 0": [0, 0, 0, 49, 49, 63, 63, 70, 74, 74, 78, 80, 80, 81, 82, 85, 86, 93, 98, 98, 102, 102, 105, 140, 156, 156, 163, 163, 167, 171, 263, 265, 277, 277, 281, 284, 290, 292, 292, 294, 301, 310, 467, 467, 474, 474, 559, 560, 573, 573, 597, 597, 643, 655], "ζ = 1/3*": [54, 54, 59, 60, 60, 62, 65, 68, 68, 71, 82, 82, 85, 90, 90, 91, 93, 93, 101, 101, 104, 104, 104, 111, 154, 158, 158, 165, 179, 179, 256, 256, 275, 276, 283, 283, 292, 292, 301, 303, 303, 307, 473, 476, 476, 482, 564, 564, 582, 596, 596, 598, 598, 624], "ζ = 1/2": [47, 48, 53, 56, 64, 64, 66, 67, 67, 74, 76, 78, 86, 88, 91, 92, 95, 96, 98, 98, 103, 104, 108, 114, 150, 160, 160, 164, 176, 179, 256, 257, 275, 278, 284, 289, 291, 292, 297, 299, 306, 307, 466, 475, 483, 489, 559, 560, 574, 577, 597, 598, 608, 643]}, "(0, 0, ζ)": {"ζ = 0": [0, 0, 0, 49, 49, 63, 63, 70, 74, 78, 78, 78, 80, 80, 82, 85, 85, 93, 98, 102, 102, 105, 105, 130, 156, 156, 163, 163, 167, 171, 265, 270, 277, 277, 281, 281, 290, 290, 292, 292, 304, 310, 467, 467, 474, 474, 559, 559, 573, 573, 597, 597, 643, 649], "ζ = 1/4*": [16, 16, 27, 43, 43, 68, 68, 72, 74, 77, 77, 77, 77, 80, 81, 81, 85, 85, 103, 103, 105, 105, 111, 128, 156, 156, 161, 161, 167, 171, 265, 269, 278, 278, 280, 280, 290, 290, 292, 292, 305, 309, 468, 468, 473, 473, 561, 561, 571, 571, 597, 597, 644, 648], "ζ = 1/2": [30, 30, 30, 30, 52, 52, 73, 73, 73, 73, 76, 76, 76, 76, 83, 83, 83, 83, 103, 103, 103, 103, 122, 122, 159, 159, 159, 159, 169, 169, 267, 267, 279, 279, 279, 279, 291, 291, 291, 291, 307, 307, 471, 471, 471, 471, 566, 566, 566, 566, 597, 597, 646, 646]}}, "density_of_states": {"bin_width_cm-1": 40, "percent_of_modes": [2, 21, 21, 5, 7, 0, 8, 15, 0, 0, 0, 5, 2, 2, 9, 3, 1]}, "mean_frequency_cm-1": 240, "mean_frequency_by_element_cm-1": {"Rb": 78, "Ti": 362, "F": 273}, "debye_temperature_of_the_mean_frequency_K": 460, "widest_gap_cm-1": 156, "branch_groups": [{"branches": 24, "range_cm-1": [0, 140], "kinetic_energy_percent": {"Rb": 50, "F": 43}}, {"branches": 6, "range_cm-1": [150, 179], "kinetic_energy_percent": {"F": 100}}, {"branches": 12, "range_cm-1": [256, 310], "kinetic_energy_percent": {"F": 88, "Ti": 11}}, {"branches": 4, "range_cm-1": [466, 490], "kinetic_energy_percent": {"F": 99}}, {"branches": 8, "range_cm-1": [553, 655], "kinetic_energy_percent": {"F": 66, "Ti": 34}}], "zero_point_energy_meV_per_atom": 44.6, "vibrational_free_energy_meV_per_atom": {"50 K": 44, "100 K": 39, "200 K": 21, "298 K": -8, "600 K": -134, "1000 K": -358}, "vibrational_entropy_J_per_K_mol_atoms": {"50 K": 4.8, "100 K": 12.2, "200 K": 23.4, "298 K": 31.5, "600 K": 47.5, "1000 K": 59.9}, "isochoric_heat_capacity_J_per_K_mol_atoms": {"50 K": 7.9, "100 K": 13.4, "200 K": 18.9, "298 K": 21.5, "600 K": 23.9, "1000 K": 24.6}, "isochoric_specific_heat_at_298_K_J_per_g_K": 0.581, "mean_on_site_force_constant_N_per_m": {"Rb": 35, "Ti": 511, "F": 119}, "rms_displacement_along_one_axis_at_298_K_Å": {"Rb": 0.145, "Ti": 0.12, "F": 0.163}, "rms_displacement_along_one_axis_at_0_K_Å": {"Rb": 0.053, "Ti": 0.047, "F": 0.075}, "rms_displacement_by_axis_at_298_K_Å": {"Rb": {"c": 0.15, "perpendicular to c": 0.142}, "Ti": {"c": 0.126, "perpendicular to c": 0.116}, "F": {"c": 0.167, "perpendicular to c": 0.161}}}, "structure": {"cell": {"a": 5.999, "c": 9.617}, "sites": [["Rb", "2a", 0, 0, 0], ["Rb", "2b", "1/3", "2/3", 0.2256], ["Ti", "2b", "1/3", "2/3", 0.8399], ["F", "6c", 0.1818, 0.8182, 0.7347], ["F", "6c", 0.4787, 0.5213, 0.9556]], "relaxed_in": "r²SCAN", "starting_structure": "a calculated one from the Materials Cloud three-dimensional crystals database, as copied in the data set Massive Atomic Diversity"}, "ground_state": {"method": "r²SCAN", "program": "dft", "energy_above_hull_meV_per_atom": 8, "magnetic_order": "none"}, "notes_on_the_results": {"notes": ["For the interpolation, each force constant, apart from the dipoles' part, which is summed by Ewald's method, is shared among its pair's periodic images, with weights that fall as the seventh power of their distance, and the shares are then adjusted to meet Born and Huang's conditions of rotational invariance and zero stress. That leaves the modes at the superlattice's own wavevectors as they were calculated.", "The zone's boundary is listed only where a wave doubles the cell. The softest mode there has 51% of its kinetic energy on Rb, 35% on F and 14% on Ti, and moves the atoms mostly perpendicular to c.", "The dispersion's lines are in the reciprocal axes of the conventional cell, and run from Γ up to the wave that doubles the primitive cell. A point with * is interpolated, which is least sure for the lowest branches, and can make a real mode imaginary, or an imaginary one real. At ζ = 0 the longitudinal modes have their shift for that direction.", "The remaining notes are on the crystal's structure and ground state.", "The crystal lies 8 meV per atom above another structure of this formula, one built by analogy with a form of Rb₂HfF₆, in space group P-3m1."]}, "run_times": {"this_property": ["r²SCAN single point (18 atoms, 4×4×4 k-mesh): 14 s on 4 vCPUs (AMD EPYC).", "r²SCAN single point, 53 runs: from 6 s (18 atoms, 4×4×4 k-mesh) to 67 s (36 atoms, 32 k-points) on 16 vCPUs, summing to 15 min.", "r²SCAN DFPT permittivity and Born charges with their ground state (18 atoms, 48 k-points, further k-points of its own for the field's response): 11 s on 16 vCPUs (AMD EPYC).", "phonopy, phonon spectrum and thermal properties from given force constants (18 atoms): 8 s on 4 vCPUs (Intel Xeon).", "phonopy, phonon spectrum and thermal properties from given force constants (18 atoms): 21 s on 1 vCPU (Intel Xeon).", "phonopy, phonon density of states from given force constants (18 atoms): 6 s on 1 vCPU (Intel Xeon).", "phonopy, phonon dispersion from given force constants (18 atoms): 1 s on 1 vCPU (Intel Xeon).", "Together these used 4.0 vCPU-hours."]}}